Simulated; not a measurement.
{"formula": "HfIr2Au", "space_group": "P4/mmm", "property": "Bader charges", "method": {"name": "r²SCAN, with Bader's analysis of the density", "program": "our DFT code", "known_error": "In our tests on over 100 crystals, our DFT code's and VASP's mean charges of an element differed by 0.01 e in the median, and by about 0.3 e at most, in perchlorates, where our DFT code's match a calculation with all the electrons."}, "notes": ["A Bader charge is not an oxidation state: in a salt it's usually smaller, and in an alloy it also counts how the atoms share the space.", "Our own script averages the atoms' charges, and gives any maximum of the density on a bond between two like atoms of a non-metal or metalloid to those atoms.", "Electrons between the atoms, as in an electride, count as an atom's unless the density has a maximum there.", "The values leave out spin–orbit coupling."], "values": {"mean_charges_e": {"Hf": 1.92, "Ir": -0.68, "Au": -0.56}, "mean_basin_volumes_Å3": {"Hf": 11.3, "Ir": 17.8, "Au": 17.1}}, "structure": {"cell": {"a": 4.075, "c": 3.85}, "sites": [["Hf", "1a", 0, 0, 0], ["Ir", "2e", 0, 0.5, 0.5], ["Au", "1c", 0.5, 0.5, 0]], "relaxed_in": "r²SCAN", "starting_structure": "a calculated one from the Alexandria database"}, "ground_state": {"method": "r²SCAN", "program": "our DFT code", "energy_above_hull_meV_per_atom": 93, "magnetic_order": "none"}, "run_times": {"this_property": ["Our DFT code, r²SCAN single point with Bader charges (4 atoms, 3,072 k-points): 22 s on 4 vCPUs (Intel Xeon)."]}}